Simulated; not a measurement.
{"formula": "LiBaBiCl6", "space_group": "P312", "property": "band gap", "method": {"name": "HSE06, without phonons or spin–orbit coupling, but for the values that name the coupling", "program": "dft", "known_error": "In our tests on 56 compounds of Tl, Pb or Bi, HSE06 without spin–orbit coupling missed the measured gap by 0.5 eV on average, and was usually too wide."}, "notes": ["HSE06's band edges were sought on its k-mesh, at points where the ground state's bands lie at or near their edges, and where its own levels pointed to a narrower gap. So a place that symmetry doesn't fix is usually taken from those bands, and is only rough.", "The change that spin–orbit coupling makes to the gap is from HSE06 made self-consistent with it.", "In our tests on 16 gaps under 4 eV, HSE06 with the coupling was 0.2 eV narrower than measured on average, and it can be 1 eV narrower in an ionic crystal.", "Coordinates of k are in the reciprocal axes of the conventional cell."], "structure": {"cell": {"a": 6.805, "c": 6.595}, "sites": [["Li", "1a", 0, 0, 0], ["Ba", "1d", "1/3", "2/3", 0.5], ["Bi", "1e", "2/3", "1/3", 0], ["Cl", "6l", 0.3176, 0.0255, 0.7703]], "relaxed_in": "r²SCAN+rVV10", "starting_structure": "a calculated one from the Alexandria database"}, "values": {"band_gap_eV": 4.91, "gap_type": "indirect, but nearly direct", "valence_top_at": "A", "conduction_bottom_at": "near k = (0.67, −0.33, 0.24)", "least_direct_gap_eV": 4.92, "least_direct_gap_at": "near k = (0.67, −0.33, 0.24)", "band_gap_with_spin_orbit_eV": 3.7, "least_direct_gap_with_spin_orbit_eV": 3.71}, "ground_state": {"method": "r²SCAN+rVV10", "program": "dft", "energy_above_hull_meV_per_atom": 52, "band_gap_eV": 4.35, "band_gap_with_spin_orbit_eV": 3.17, "magnetic_order": "none"}, "run_times": {"this_property": ["HSE06 single point with band energies, 2 runs (9 atoms, 3×3×3 k-mesh): 11 s (bands at 5 k-points) and 19 s (bands at 3 k-points) on 16 vCPUs (Intel Xeon).", "HSE06+SOC single point with band energies (9 atoms, 3×3×3 k-mesh, bands at 3 k-points): 95 s on 16 vCPUs (AMD EPYC).", "Together these used 33 vCPU-minutes."]}}